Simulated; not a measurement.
{"formula": "In2Ta3Cl9", "space_group": "C2/m", "property": "effective masses", "method": {"name": "r²SCAN+rVV10 without spin–orbit coupling or phonons, as the bare bands' conductivity masses, averaged over each edge's carriers at 300 K", "program": "The DFT code and BoltzTraP2 26.3.1"}, "notes": ["A carrier's mass is the harmonic mean over directions.", "The distance to the next band is the least at one k-point, among the states within 0.1 eV of the edge.", "A density-of-states mass gives the effective density of states at 300 K, and can lie under the conductivity mass where a band isn't parabolic.", "Spin–orbit coupling on its heavy atoms can change the masses markedly.", "Coordinates of k are in the reciprocal axes of the conventional cell.", "The remaining notes are on the crystal's structure and ground state.", "The gap of a halide in r²SCAN+rVV10 is typically 25 to 35% too narrow, by our tests.", "With spin–orbit coupling a gap in r²SCAN+rVV10 is usually too narrow, so it needn't be nearer the real one than the gap without."], "caution": "Some of these results are doubtful; see the notes after them.", "structure": {"cell": {"a": 11.067, "b": 14.834, "c": 9.483, "beta": 117.2}, "sites": [["In", "8j", 0.1007, 0.1477, 0.34], ["Ta", "4i", 0.3992, 0, 0.1345], ["Ta", "8j", 0.1274, 0.4035, 0.1417], ["Cl", "4g", 0, 0.2686, 0], ["Cl", "4i", 0.1908, 0, 0.6609], ["Cl", "4i", 0.2698, 0, 0.3022], ["Cl", "8j", 0.033, 0.3838, 0.3294], ["Cl", "8j", 0.2096, 0.2218, 0.6745], ["Cl", "8j", 0.2288, 0.1163, 0.9908]], "relaxed_in": "r²SCAN+rVV10", "starting_structure": "a calculated one from the Materials Project"}, "values": {"electron_mass_mₑ": 4.1, "electron_masses_by_direction_mₑ": {"at 13° from the normal to the ab plane": 3.2, "along b": 4.3, "at 13° from a": 5.3}, "electron_density_of_states_mass_mₑ": 4.6, "effective_density_of_conduction_states_at_300_K_per_cm3": 2.5e+20, "conduction_bottom_at": "near k = (0.55, 0, 0.23)", "distance_to_the_next_conduction_band_eV": 0.01, "hole_mass_mₑ": 1.7, "hole_masses_by_direction_mₑ": {"at 2° from [101]": 1.3, "along b": 1.4, "at 12° from [10−1]": 3.6}, "hole_density_of_states_mass_mₑ": 1.5, "effective_density_of_valence_states_at_300_K_per_cm3": 4.8e+19, "valence_top_at": "Γ", "distance_to_the_next_valence_band_eV": 1.09}, "ground_state": {"method": "r²SCAN+rVV10", "program": "dft", "energy_above_hull_meV_per_atom": 0, "magnetic_order": "none"}, "notes_on_the_results": {"on_the_method": {"known_error": "We have no test on bands as narrow as its electrons', whose masses depend strongly on the functional, and whose real carriers often hop as small polarons, while in our tests the holes' masses of nine semiconductors were 13% off HSE06's."}}, "run_times": {"this_property": ["r²SCAN+rVV10 single point with band energies, 6 runs (28 atoms, 16 k-points): from 10 s (bands at 1 k-point) to 89 s (bands at 320 k-points) on 16 vCPUs (AMD EPYC), summing to 5.8 min.", "BoltzTraP2, band interpolation and Boltzmann transport (28 atoms, 8 bands, 430 irreducible k-points): 4 s on 4 vCPUs (AMD EPYC).", "Together these used 93 vCPU-minutes."]}}